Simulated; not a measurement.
{"formula": "W3O7(PO4)", "space_group": "P2_12_12_1", "property": "surface energy and work function", "of": {"face": "(0 1 1)", "termination": "WO (out of WO2), with O (out of WO2) at 0.16 Å and OP at 0.53 Å beneath it as cut"}, "method": {"name": "r²SCAN on a slab", "program": "dft", "known_error": "In our r²SCAN tests, work functions were 0.2 eV too low on average and up to 0.7 (37 faces of 16 crystals), and five elements' mean surface energies within 21% of measurement; compounds' are untested."}, "notes": ["The surface stress is rough: in our test on one face of a metal, it went from 0.8 to 1.9 N/m with the mesh and the thickness.", "The cut isn't flat, but goes round some atoms.", "The cut breaks 9.2 W–O (1.82 to 1.96 Å) and 1.5 P–O (1.53 Å) bonds per nm², for the two new faces together.", "The slab's atoms weren't shaken in DFT, so any distortion that orders the orbitals at the face may have been missed. In our tests with a U on six faces whose ions have a choice of orbitals, shaking lowered two surface energies, by 12 and 23%.", "The slab is bare and stoichiometric. A learned potential (PET-OMat) chose its cut and starting positions, from which r²SCAN relaxed it, with its middle held. A reconstruction may have been missed, and no other thickness was tried.", "The values leave out spin–orbit coupling."], "caution": "Some of these results are doubtful; see the notes after them.", "values": {"surface_energy_J_per_m2": 1.8, "work_function_eV": 6.33, "tensile_surface_stress_averaged_over_directions_N_per_m": -1.4, "outer_atoms_move_out_from_slab_middle_A": {"W": -0.64, "O": -0.1}}, "structure": {"cell": {"a": 5.325, "b": 6.59, "c": 23.638}, "sites": [["W", "4a", 0.2434, 0.2422, 0.0966], ["W", "4a", 0.2453, 0.5842, 0.969], ["W", "4a", 0.2454, 0.9209, 0.8405], ["P", "4a", 0.2372, 0.8853, 0.2039], ["O", "4a", 0.0168, 0.0988, 0.8691], ["O", "4a", 0.012, 0.428, 0.1364], ["O", "4a", 0.014, 0.2774, 0.3036], ["O", "4a", 0.0157, 0.7641, 0.0026], ["O", "4a", 0.026, 0.5967, 0.431], ["O", "4a", 0.0265, 0.9308, 0.5637], ["O", "4a", 0.0421, 0.2522, 0.6895], ["O", "4a", 0.2382, 0.0533, 0.766], ["O", "4a", 0.2446, 0.0771, 0.1672], ["O", "4a", 0.2441, 0.4151, 0.0344], ["O", "4a", 0.2533, 0.2441, 0.4025]], "relaxed_in": "r²SCAN", "starting_structure": "a measured one from the Crystallography Open Database", "slab": {"atoms": 120, "thickness_A": 12.7, "surface_cell": {"a": 5.32, "b": 24.54, "gamma": 90.0}}}, "ground_state": {"method": "r²SCAN", "program": "dft", "energy_above_hull_meV_per_atom": 0, "magnetic_order": "none"}, "notes_on_the_results": {"notes": ["Relaxing moves O atoms by up to 1.5 Å, so the values are of a face that has rearranged, and may no longer end as it was cut.", "The final run, on a finer mesh than the relaxation's, leaves forces of up to 0.08 eV/Å, so the moves are rough.", "In r²SCAN+U (U = 3 eV on W) the crystal is a metal. Here it's relaxed and cut without the U, which our slabs keep only for closed shells, or for magnets with a clear gap. The slab's d or f electrons may still have settled in other orbitals than the crystal's, which isn't checked directly.", "The remaining notes are on the crystal's structure and ground state.", "The ground state's Fermi level lies about 0.5 eV above a gap of about 1.6 eV, with 4 electrons between them for every 60 atoms."]}, "run_times": {"this_property": ["The learned potential PET-OMat, first guess at the structure, which DFT may not use (60 atoms): 24 s on 4 vCPUs (Intel Xeon).", "The learned potential PET-OMat, screening and relaxations of candidate slabs, 6 runs: from 9 s (at most 112 atoms) to 32 min (at most 200 atoms, 12 faces) on 16 vCPUs (Intel Xeon), summing to 48 min.", "r²SCAN relaxation in a fixed cell, 4 runs (cell with vacuum): from 1.9 min (60 atoms, 42 k-points, 9 steps) to 6.7 min (120 atoms, 14 k-points, 12 steps) on 16 vCPUs (AMD EPYC), summing to 15 min.", "r²SCAN single point, 7 runs: from 81 s (60 atoms, 99 k-points, cell with vacuum) to 4.3 min (60 atoms, 363 k-points) on 16 vCPUs, summing to 20 min.", "r²SCAN single point with band energies (120 atoms, 27 k-points, bands at 10 k-points, cell with vacuum): 4.4 min on 16 vCPUs (AMD EPYC).", "Together these used 23 vCPU-hours.", "These runs were for 4 cuts of its faces together."]}}